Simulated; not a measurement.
{"formula": "ScAl2F9", "space_group": "P-3m1", "property": "phonon spectrum", "method": {"name": "harmonic phonons by finite displacements in r²SCAN", "program": "Our DFT code for the forces and phonopy 4.13 for the interpolation, with our own scripts for the force constants and sums", "known_error": "In our tests of r²SCAN, 11 of 136 crystals with a measured structure had an imaginary mode, and in 7 crystals whose lowest mode was at 20i to 73i cm⁻¹, VASP's lay within 9 cm⁻¹ of it."}, "notes": ["The force constants are from frozen waves at 4 distinct wavevectors, on a superlattice that is at least 10 Å across.", "The LO–TO splitting is from Born charges and ε∞ found by perturbation theory in our DFT code with r²SCAN.", "The optical frequencies at Γ are without the shift of the longitudinal modes.", "The zone's boundary is listed only where a wave doubles the cell.", "The dispersion's lines are in the reciprocal axes of the conventional cell, and run from Γ up to the wave that doubles the primitive cell. A point with * is interpolated, which is least sure for the lowest branches, and can make a real mode imaginary. At ζ = 0 the longitudinal modes have their shift for that direction.", "A negative frequency is an imaginary one.", "The remaining notes are on the crystal's structure and ground state.", "The gap of a halide in r²SCAN is typically 25 to 35% too narrow, by our tests."], "caution": "Some of these results are doubtful; see the notes after them.", "structure": {"cell": {"a": 5.269, "c": 6.531}, "sites": [["Sc", "1a", 0, 0, 0], ["Al", "2d", "1/3", "2/3", 0.3471], ["F", "3f", 0.5, 0, 0.5], ["F", "6i", 0.1749, 0.8251, 0.1843]], "relaxed_in": "r²SCAN", "starting_structure": "a calculated one, made by putting other elements into a structure from the Materials Project or the Crystallography Open Database and relaxing it with the learned potential PET-OMat"}, "values": {"has_imaginary_modes": true, "most_imaginary_frequency_cm-1": -49, "most_imaginary_at": "A", "highest_frequency_cm-1": 770, "optical_frequencies_at_gamma_cm-1": [52, 72, 72, 105, 113, 113, 206, 206, 217, 266, 266, 280, 281, 281, 287, 322, 324, 324, 407, 407, 444, 456, 456, 479, 487, 487, 572, 572, 605, 608, 608, 706, 738], "highest_longitudinal_frequency_at_gamma_cm-1": 770, "frequencies_at_zone_boundary_cm-1": {"A": [-49, -46, -46, 117, 117, 128, 128, 135, 180, 196, 212, 223, 223, 225, 225, 284, 284, 332, 333, 333, 366, 373, 373, 429, 475, 475, 497, 497, 506, 563, 563, 611, 611, 695, 755, 760], "M": [-47, 113, 131, 135, 140, 146, 173, 192, 201, 201, 211, 216, 220, 232, 250, 272, 275, 275, 291, 314, 336, 361, 380, 441, 477, 496, 516, 519, 537, 566, 583, 599, 609, 671, 716, 735], "L": [60, 94, 102, 111, 134, 144, 148, 157, 210, 213, 216, 217, 250, 255, 258, 260, 279, 282, 286, 294, 324, 356, 413, 442, 468, 487, 488, 538, 575, 576, 581, 602, 605, 635, 706, 734]}, "dispersion_cm-1": {"(ζ, 0, 0)": {"ζ = 0": [0, 0, 0, 52, 72, 73, 105, 113, 113, 206, 206, 217, 266, 280, 281, 281, 287, 318, 322, 324, 333, 407, 430, 444, 456, 456, 479, 487, 491, 572, 572, 605, 608, 706, 738, 766], "ζ = 1/4*": [18, 83, 94, 95, 110, 126, 142, 148, 152, 198, 216, 226, 250, 255, 264, 271, 286, 303, 313, 313, 330, 378, 387, 413, 473, 498, 500, 509, 527, 569, 573, 603, 609, 693, 718, 755], "ζ = 1/2": [-47, 113, 131, 135, 140, 146, 173, 192, 201, 201, 211, 216, 220, 232, 250, 272, 275, 275, 291, 314, 336, 361, 380, 441, 477, 496, 516, 519, 537, 566, 583, 599, 609, 671, 716, 735]}, "(ζ, ζ, 0)": {"ζ = 0": [0, 0, 0, 52, 72, 73, 105, 113, 113, 206, 206, 217, 266, 280, 281, 281, 287, 318, 322, 324, 333, 407, 430, 444, 456, 456, 479, 487, 491, 572, 572, 605, 608, 706, 738, 766], "ζ = 1/3*": [91, 91, 97, 132, 132, 159, 184, 200, 200, 209, 211, 216, 216, 228, 228, 263, 263, 274, 309, 309, 310, 422, 433, 433, 481, 481, 494, 496, 541, 541, 602, 602, 607, 705, 705, 711], "ζ = 1/2": [-47, 113, 131, 135, 140, 146, 173, 192, 201, 201, 211, 216, 220, 232, 250, 272, 275, 275, 291, 314, 336, 361, 380, 441, 477, 496, 516, 519, 537, 566, 583, 599, 609, 671, 716, 735]}, "(0, 0, ζ)": {"ζ = 0": [0, 0, 0, 52, 72, 72, 105, 113, 113, 206, 206, 217, 266, 266, 281, 281, 287, 319, 324, 324, 364, 407, 407, 449, 456, 456, 479, 487, 487, 572, 572, 608, 608, 706, 738, 770], "ζ = 1/4*": [-20, 27, 27, 74, 74, 99, 123, 127, 127, 210, 210, 215, 252, 252, 256, 281, 281, 327, 329, 329, 365, 389, 389, 436, 467, 467, 492, 492, 495, 568, 568, 610, 610, 700, 745, 766], "ζ = 1/2": [-49, -46, -46, 117, 117, 128, 128, 135, 180, 196, 212, 223, 223, 225, 225, 284, 284, 332, 333, 333, 366, 373, 373, 429, 475, 475, 497, 497, 506, 563, 563, 611, 611, 695, 755, 760]}}, "density_of_states": {"bin_width_cm-1": 40, "percent_of_modes": [1, 3, 6, 9, 6, 10, 11, 8, 4, 4, 4, 3, 8, 4, 5, 5, 1, 4, 3, 0], "percent_imaginary": 0.8}, "mean_frequency_cm-1": null, "zero_point_energy_meV_per_atom": null, "vibrational_entropy_J_per_K_mol_atoms": null, "isochoric_heat_capacity_J_per_K_mol_atoms": null}, "ground_state": {"method": "r²SCAN", "program": "our DFT code", "energy_above_hull_meV_per_atom": 15, "magnetic_order": "none"}, "notes_on_the_results": {"notes": ["There are imaginary modes at 2 of the 4 wavevectors that were calculated. The lowest calculated mode is 49i cm⁻¹ at A. It has 100% of its kinetic energy on F, and moves the atoms mostly perpendicular to c. F moves furthest. So the crystal would distort at 0 K, unless zero-point motion prevents it. Heat can make such a structure stable, which harmonic phonons can't show.", "The sums over the modes don't count as values, since they need every mode to be real. With every imaginary mode, which is 0.8% of all, taken as a real one of the same size, the sums over the zone give a mean frequency of 346 cm⁻¹, a zero-point energy of 64.4 meV per atom, and at 298 K an entropy of 20.3 and a heat capacity of 19.3 J/(K·mol of atoms). The lowest gap in the spectrum runs from 449 to 456 cm⁻¹."]}, "run_times": {"this_property": ["Our DFT code, r²SCAN single point, 41 runs: from 8 s (12 atoms, 72 k-points) to 28 s (24 atoms, 36 k-points) on 4 vCPUs (AMD EPYC), summing to 14 min.", "Our DFT code, r²SCAN DFPT permittivity and Born charges with their ground state (12 atoms, 72 k-points, further k-points of its own for the field's response): 8 s on 16 vCPUs (AMD EPYC).", "phonopy, phonon spectrum and thermal properties from given force constants (12 atoms): 3 s on 4 vCPUs (AMD EPYC).", "phonopy, phonon density of states from given force constants (12 atoms): 2 s on 4 vCPUs (AMD EPYC).", "phonopy, phonon dispersion from given force constants (12 atoms): 1 s on 4 vCPUs (AMD EPYC).", "Together these used 59 vCPU-minutes."]}}